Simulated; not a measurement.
{"property": "adsorption energy", "adsorbate": "CH2", "adsorbate_name": "methylene", "adsorbate_formula": "CH2", "surface": "Ir(111), with a quarter layer of O in fcc hollows (2×2)", "series": ["Adsorption of CHx on Ir(111), with a quarter layer of O in fcc hollows (2×2), changing the number of H"], "definition": "The energy of the slab with one adsorbate, less those of the relaxed clean slab and the free adsorbate, so that a negative one means binding. It has no zero-point, thermal or spin–orbit term.", "method": "Plane-wave PAW DFT, with a dipole correction and Gaussian smearing of 0.2 eV, extrapolated to none. r²SCAN+rVV10 relaxed the slabs at a cutoff of 570 eV with a shifted 2×2 mesh, and their energies are single points with a shifted 3×3 mesh. rev-vdW-DF2, vdW-DF2 and RPBE each relaxed the lowest structure and its references again, with no search of its own (so a looser form may be lower in it) and with the slab scaled to its own lattice, at 510 eV (570 for vdW-DF2). The free adsorbate is in a box, at Γ with 0.01 eV of smearing. The DFT code's cutoffs are the middle of a smooth edge, and its single points have its search for lower electronic states. The slab's runs have no spin, and that with the adsorbate was tested for a magnetic state.", "slab": "The slab was cut from the bulk crystal, with 4 atomic layers. The lowest 2 are held at the bulk's places. Its cell has 64 Ir and 4 O, and one adsorbate on one side, which is 0.98 per nm².", "search": "The learned potential PET-MAD with D3 and another learned potential proposed poses from 208 starts and 24 further moves. DFT took a few steps in 11 trials, and went on to relax 6. The search was for the whole molecule, and didn't look for its reactions, whose products may lie much lower. Whichever whole structure was lowest was relaxed further, with a tolerance of 0.005 eV/Å, and 1 that then reacted was dropped, with any similar ones. Starts were put in contact, so a barrier may lie between the gas and a structure here.", "known_errors": "This sort of face wasn't checked against measurements. On others r²SCAN+rVV10 mostly bound small adsorbates too strongly, with mean errors of 23% for atoms, radicals and CO on bare metals, 31% for other molecules there and 41% on bare conducting compounds. Against the RPA on its own structures, on Cu, Ru, Mo and TiN, r²SCAN+rVV10 bound molecules more strongly by 0.42 eV on average (44%, in 38 cases), and atoms and radicals by 0.45 eV (12%, in 17). rev-vdW-DF2 did so by 21% and 13%. In 70 random cases, two searches that were at least as thorough as this one differed by over 0.05 eV in five (by up to 1.2 eV, or about 50%), and in a sixth only one of them found a minimum with the molecule whole. So a lower structure is missed in a few per cent or more. In 25 cases, 1.3 to 2 times the area moved the energy by 0.02 eV on average (1%), and 0.19 at most. On ten metallic faces two more held layers moved CO's and O's energies by 0.06 eV on average (2%), and by 0.13 at most. ", "adsorption_energy_eV": {"r²SCAN+rVV10": -4.12, "rev-vdW-DF2": -4.25, "vdW-DF2": -3.57, "RPBE": -3.67}, "agreement": "The 4 functionals agree on the sign. They span 0.68 eV, or 17% of r²SCAN+rVV10's value.", "lower_product_from_another_start": {"about": "So in r²SCAN+rVV10 the whole adsorbate is at best metastable. The barrier to this wasn't calculated and may be high, and other products may lie lower.", "binding": "It is split into CH (bonded to the surface's Ir) and H (bonded to the surface's Ir). Within the adsorbate 1 C–H bond opened.", "energy_from_the_same_zero_eV": {"r²SCAN+rVV10": -4.61, "rev-vdW-DF2": -4.68, "vdW-DF2": -3.67, "RPBE": -4.04}}, "in_r²SCAN+rVV10": {"geometry": {"about": "A bond here is a distance within 0.4 Å of the sum of two covalent radii, or 0.3 Å with H.", "binding": "Its C is bonded to 2 Ir of the surface.", "bonds_to_the_surface": {"adsorbate C (which had bonds to 2 H) to surface Ir (which had 1 O among its neighbours)": {"ang": [2.05, 2.05], "bond_index_ICOBI": [0.71, 0.71]}}, "height_of_its_lowest_C_over_the_outermost_O_ang": 0.5, "its_most_changed_bonds_free_and_adsorbed_ang": {"C–H": [[1.078, 1.096], [1.078, 1.091]]}, "angles_free_and_adsorbed_deg": {"at its bonded C": [[134.1], [111.7]]}, "largest_move_in_the_slab_but_for_H_ang": {"Ir": 0.13}, "shortest_distance_to_its_periodic_images_ang": 9.32}, "parts_of_the_energy_eV": {"straining_the_slab": 0.21, "straining_the_adsorbate": 0.21, "joining_the_two_in_those_shapes": -4.54}, "rVV10's_term_within_the_whole_eV": -0.19, "bader_charges_e": {"net_on_the_adsorbate's_atoms": -0.15, "at_its_closest_bonds_before_and_after": {"adsorbate C (which had bonds to 2 H)": [-0.17, -0.25], "surface Ir (which had 1 O among its neighbours)": [0.23, 0.35]}}, "dipole_of_the_free_adsorbate_debye": 0.57, "work_function_clean_and_covered_eV": [5.76, 5.5], "d_band_centre_of_the_clean_site_from_the_fermi_level_eV": {"Ir": -2.51}, "moments_muB": {"free_adsorbate": 2.0, "clean_slab": 0.0, "slab_with_the_adsorbate": 0.0, "of_which_on_the_adsorbate_by_hirshfeld": 0.0}, "vibrations": {"about": "Harmonic and unscaled. The slab is fixed. Modes against the surface are rough, and those under 100 cm⁻¹ aren't listed.", "free_per_cm": [3366, 3133, 1058], "adsorbed_per_cm": [3089, 2985, 1400, 924, 765, 685, 629, 420, 163], "change_of_zero_point_energy_on_adsorption_eV": 0.22}, "other_relaxed_structures": [{"binding": "Its C is bonded to 2 Ir of the surface.", "closest_bonds": ["adsorbate C (which had bonds to 2 H) to surface Ir, 2.02 Å", "adsorbate C (which had bonds to 2 H) to surface Ir (which had 1 O among its neighbours), 2.13 Å"], "energy_from_the_same_zero_eV": -4.08}, {"binding": "Its C is bonded to 1 Ir and 1 O of the surface. Within the slab 1 Ir–O bond opened.", "closest_bonds": ["adsorbate C (which had bonds to 2 H) to surface Ir, 2.09 Å", "adsorbate C (which had bonds to 2 H) to surface O (which had bonds to 3 Ir), 1.42 Å"], "energy_from_the_same_zero_eV": -4.0}], "structure": {"about": "In Å, from the slab's nearest atom, with z along the outward normal.", "cell_ang": [[10.844, 0.0, 0.0], [-5.422, 9.391, 0.0], [0.0, 0.0, 25.0]], "adsorbate": ["C -0.55 1.17 1.59", "H 0.27 1.64 2.15", "H -1.30 0.74 2.26"], "nearest_atoms_of_the_slab": ["Ir 0.00 0.00 0.00", "Ir -1.29 2.23 0.00", "Ir 1.47 2.33 -0.21", "Ir -2.65 -0.04 -0.16", "O -1.27 3.96 1.10", "O 1.51 -0.85 1.10", "O -4.01 -0.83 1.12", "Ir 2.87 0.01 -0.13", "Ir 0.15 4.71 -0.13", "Ir -3.98 2.32 -0.20"]}}, "as_the_other_functionals_relaxed_it": {"rev-vdW-DF2": {"lattice_longer_by_percent": 0.6, "bond_from_its_C_to_Ir_ang": 2.06}, "vdW-DF2": {"lattice_longer_by_percent": 4.0, "bond_from_its_C_to_Ir_ang": 2.1}, "RPBE": {"lattice_longer_by_percent": 1.4, "bond_from_its_C_to_Ir_ang": 2.07}}, "orbital_levels_from_the_vacuum_eV": {"about": "An empty level within 1.2 eV of the vacuum is left out.", "r²SCAN+rVV10": {"free_adsorbate": {"highest_filled": -6.16, "lowest_empty": -2.29}}}, "runs_below": "They are those on the slab with its adsorbate, and any that ran out of memory. The references' had like inputs, and are left out with their warnings. The first steps were stopped after six on purpose, which the DFT code can call a failure.", "run_times": ["relaxations with a learned potential, and not DFT (71 atoms): 17 s on one shared H100.", "search for poses with the learned potential PET-MAD-S 1.6.0 and D3 (71 atoms): 343 s on 16 vCPUs (Intel Xeon).", "r²SCAN+rVV10 first steps from several poses in the DFT code, 4 runs (71 atoms): 161 to 1,977 s each on 8 vCPUs (AMD EPYC, Intel Xeon).", "r²SCAN+rVV10 relaxation, 4 runs (71 atoms): 148 to 780 s each on 8 vCPUs (AMD EPYC, AMD EPYC 9755, Intel Xeon).", "r²SCAN+rVV10 forces at displaced structures, for vibrations, in the DFT code (71 atoms): 1,330 s on 8 vCPUs (AMD EPYC).", "r²SCAN+rVV10 single point, 2 runs (71 atoms): 2,498 to 4,119 s each on 16 vCPUs (Intel Xeon).", "r²SCAN+rVV10 single point, 5 runs (71 atoms): 360 to 822 s each on 8 vCPUs (AMD EPYC, AMD EPYC 9755, Intel Xeon).", "rev-vdW-DF2 relaxation, 2 runs (71 atoms): 190 to 221 s each on 8 vCPUs (AMD EPYC 9755).", "rev-vdW-DF2 single point, 2 runs (71 atoms): 161 to 194 s each on 8 vCPUs (AMD EPYC 9755).", "vdW-DF2 relaxation, 2 runs (71 atoms): 244 to 319 s each on 8 vCPUs (AMD EPYC 9755).", "vdW-DF2 single point, 2 runs (71 atoms): 164 to 270 s each on 8 vCPUs (AMD EPYC 9755).", "RPBE relaxation, 2 runs (71 atoms): 128 to 167 s each on 8 vCPUs (AMD EPYC 9755).", "RPBE single point, 2 runs (71 atoms): 164 to 177 s each on 8 vCPUs (AMD EPYC 9755)."]}